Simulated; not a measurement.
{"material": "amorphous Al₃₈B₃₇Si₂₅ oxynitride with 32% N", "family": "silicate glasses and oxynitrides", "design": {"base": "Si", "second": "Al", "second_percent": 38, "third": "B", "third_percent": 37, "fourth": null, "fourth_percent": 0, "nitrogen": 32}, "nominal_atomic_percent": {"Al": 15.83, "B": 15.41, "N": 18.67, "O": 39.68, "Si": 10.41}, "method": "One cell of this glass, which learned potentials quenched from the melt and DFT then relaxed. One cell's values scatter about the glass's. Springs kept the hot anions from pairing. So fast a quench leaves more disorder than a real glass has, and the composition may really crystallise or unmix. VASP then calculated the cells in r²SCAN+rVV10 at one k-point, without spin. A cell counts as relaxed if no force is over 0.15 eV/Å. A learned potential proposes how the ions follow a strain or a field, and directions in which it slides are pinned. That can leave one cell's modulus a fifth too high. The moduli are Voigt's averages, an upper bound. Neighbours are counted within 1.32 times the cation's usual distance to its three nearest anions, and their means are over the cations. The mean bond length averages each kind of bond's median. The formation energy is from the elements' crystals and molecules, whose runs had their own cutoff and k-meshes, with no correction. The electrons' responses are plain r²SCAN's. The spectrum is of independent electrons on a finer mesh, with the empty bands raised by HSE06's shift. Tauc's line is fitted where α is 30,000 to 200,000 per cm, and no gap is given where it ends well below the cells' lowest transitions. The index is at 633 nm, from ε∞ in a finite field, with that spectrum's dispersion.", "check_against_measurements": {"summary": "Against measurements on dense films and bulk glasses of oxides and oxynitrides, this method's mean error, and its root-mean-square error in a change, were: density 1% low and 5% (45 cases); Young's modulus 18% low and 21% (29 cases); index 1% high and 3% (34 cases); dielectric constant κ 3% low and 37% (76 cases); Tauc gap 13% low and 23% (31 cases, and 1 with no value). Over amorphous materials of all sorts, they were 1% high and 2% for 50 bond lengths, and 1% high and 13% for 53 coordination numbers. No formation energy or thermal conductivity was compared.", "properties": {"density": {"bar": "met", "least_change_taken_as_resolved": "12%"}, "Young's modulus": {"bar": "missed, with an error in a change of 21% (23% among films), against a bar of 11% and 64% for predicting no change", "least_change_taken_as_resolved": "26%"}, "refractive index": {"bar": "missed, with an error in a change of 4.1% among films, against a bar of 3.5% and 19% for predicting no change", "least_change_taken_as_resolved": "7%"}, "dielectric constant κ": {"bar": "missed, with an error in a change of 37% (45% among films), against a bar of 15% and 90% for predicting no change", "least_change_taken_as_resolved": "57%"}, "Tauc gap": {"bar": "missed, with an error in a change of 23%, against a bar of 9% and 39% for predicting no change", "least_change_taken_as_resolved": "26%"}, "mean bond length": {"bar": "missed, with an error in a change of 2.7% among films, against a bar of 2% and 22% for predicting no change", "least_change_taken_as_resolved": "4%"}, "mean coordination number": {"bar": "missed, with an error in a change of 13% (15% among films), against a bar of 10% and 69% for predicting no change", "least_change_taken_as_resolved": "17%"}}}, "caution": "Some of these results are doubtful; see the notes after them.", "atoms_in_the_cell": {"Al": 15, "B": 15, "N": 18, "O": 38, "Si": 10}, "density_g_per_cm3": 2.547, "youngs_modulus_gpa": 124.796, "mean_coordination": 3.725, "mean_bond_length_angstrom": 1.657, "formation_energy_ev_per_atom": -2.242, "static_dielectric_constant": 6.46, "refractive_index": 1.695, "tauc_gap_ev": 5.326, "bulk_modulus_gpa": 94.385, "shear_modulus_gpa": 48.762, "electronic_dielectric_constant": 2.82, "hse06_gap_between_levels_at_gamma_ev": 4.5, "failures": [], "structure_from_the_learned_potential": {"cubic_cell_side_angstrom": 10.385, "positions_angstrom": {"Al": [[8.525, 1.844, 6.717], [7.943, 2.616, 9.609], [2.917, 5.119, 9.444], [5.713, 3.429, 2.728], [2.15, 8.247, 9.001], [1.709, 6.922, 1.006], [2.576, 2.791, 4.102], [0.404, 4.391, 0.864], [8.96, 1.762, 1.953], [0.262, 6.424, 7.264], [5.972, 8.423, 7.712], [8.786, 9.285, 6.178], [9.272, 6.878, 4.797], [3.482, 3.348, 1.077], [5.701, 10.342, 2.725]], "B": [[3.582, 2.143, 8.799], [5.881, 9.812, 0.072], [8.231, 6.936, 7.633], [4.659, 6.117, 6.694], [4.345, 10.283, 8.6], [7.162, 2.094, 4.087], [0.592, 4.487, 5.163], [6.82, 0.223, 8.061], [4.938, 2.121, 4.838], [3.716, 0.76, 0.684], [0.076, 9.145, 9.797], [9.468, 6.613, 2.203], [5.609, 4.472, 5.2], [5.665, 4.389, 10.148], [3.931, 8.266, 5.908]], "N": [[8.872, 5.822, 3.32], [9.561, 0.391, 6.76], [5.044, 0.134, 0.961], [4.032, 1.117, 7.868], [1.122, 4.827, 7.929], [7.749, 2.942, 3.069], [10.033, 0.27, 2.382], [6.993, 4.162, 9.633], [5.753, 1.685, 3.749], [4.702, 7.537, 6.844], [3.614, 1.941, 10.202], [2.166, 4.403, 0.545], [9.574, 3.948, 9.813], [1.889, 3.867, 5.426], [8.929, 8.005, 1.984], [8.921, 7.476, 6.524], [0.13, 6.095, 1.42], [5.776, 9.947, 8.917]], "O": [[2.767, 7.416, 2.284], [8.999, 5.94, 8.261], [4.686, 5.015, 9.508], [7.095, 7.26, 8.234], [7.091, 9.733, 6.995], [5.715, 5.441, 6.158], [1.468, 1.816, 3.311], [1.036, 8.47, 0.11], [3.47, 5.51, 7.009], [1.894, 9.544, 3.536], [8.163, 1.507, 0.467], [9.158, 8.759, 4.437], [7.648, 1.815, 5.279], [9.105, 3.346, 7.335], [5.314, 3.834, 1.039], [7.481, 10.192, 2.912], [0.706, 2.115, 8.337], [9.984, 3.74, 4.603], [4.581, 9.199, 3.343], [9.129, 8.852, 9.751], [5.861, 4.704, 3.919], [5.163, 3.209, 5.634], [3.64, 1.585, 5.092], [2.565, 0.424, 1.399], [4.1, 9.648, 6.057], [2.66, 6.799, 9.84], [3.162, 3.336, 8.165], [1.235, 7.761, 7.643], [6.795, 8.871, 0.481], [0.284, 5.828, 5.494], [3.193, 7.729, 4.906], [7.977, 6.456, 0.18], [7.394, 1.45, 8.186], [3.466, 9.37, 8.956], [9.908, 3.387, 2.053], [0.67, 10.054, 8.95], [1.76, 0.447, 6.583], [3.76, 3.226, 2.854]], "Si": [[0.542, 0.634, 7.645], [8.935, 9.435, 2.901], [9.053, 4.111, 3.305], [3.323, 0.604, 6.418], [8.194, 8.046, 0.468], [10.379, 3.583, 8.331], [3.142, 8.47, 3.421], [1.38, 0.386, 2.6], [8.323, 5.186, 9.628], [2.442, 4.264, 6.976]]}}, "structure_relaxed_by_dft": {"cubic_cell_side_angstrom": 10.365, "positions_angstrom": {"Al": [[8.515, 1.879, 6.685], [7.919, 2.604, 9.584], [2.879, 5.078, 9.415], [5.697, 3.424, 2.727], [2.154, 8.232, 8.989], [1.692, 6.941, 1.002], [2.562, 2.786, 4.09], [0.401, 4.373, 0.862], [8.94, 1.742, 1.937], [0.256, 6.417, 7.253], [5.971, 8.428, 7.697], [8.755, 9.297, 6.139], [9.224, 6.857, 4.798], [3.484, 3.326, 1.078], [5.696, 10.318, 2.733]], "B": [[3.594, 2.149, 8.769], [5.884, 9.805, 0.081], [8.21, 6.949, 7.635], [4.687, 6.1, 6.684], [4.336, 10.279, 8.595], [7.146, 2.066, 4.063], [0.554, 4.45, 5.165], [6.798, 0.257, 8.025], [4.93, 2.104, 4.846], [3.727, 0.762, 0.686], [0.073, 9.14, 9.787], [9.455, 6.593, 2.194], [5.632, 4.449, 5.226], [5.646, 4.386, 10.114], [3.926, 8.239, 5.905]], "N": [[8.858, 5.806, 3.313], [9.533, 0.412, 6.746], [5.047, 0.135, 0.976], [4.028, 1.12, 7.839], [1.145, 4.838, 7.925], [7.722, 2.924, 3.041], [10.02, 0.258, 2.354], [6.969, 4.152, 9.591], [5.735, 1.664, 3.753], [4.708, 7.518, 6.838], [3.632, 1.926, 10.166], [2.144, 4.326, 0.52], [9.544, 3.938, 9.788], [1.857, 3.851, 5.415], [8.915, 7.985, 1.972], [8.871, 7.486, 6.51], [0.14, 6.078, 1.41], [5.775, 9.959, 8.901]], "O": [[2.773, 7.41, 2.267], [9.001, 5.955, 8.257], [4.653, 5.007, 9.492], [7.082, 7.27, 8.26], [7.061, 9.736, 6.95], [5.767, 5.415, 6.193], [1.454, 1.805, 3.318], [1.045, 8.476, 0.124], [3.485, 5.493, 6.922], [1.889, 9.517, 3.535], [8.15, 1.479, 0.444], [9.148, 8.735, 4.419], [7.629, 1.814, 5.263], [9.118, 3.377, 7.291], [5.311, 3.82, 1.038], [7.474, 10.182, 2.907], [0.72, 2.125, 8.314], [9.927, 3.701, 4.597], [4.585, 9.17, 3.36], [9.112, 8.81, 9.719], [5.866, 4.68, 3.939], [5.158, 3.189, 5.647], [3.617, 1.587, 5.086], [2.568, 0.44, 1.405], [4.093, 9.621, 6.045], [2.625, 6.762, 9.814], [3.164, 3.352, 8.144], [1.21, 7.769, 7.638], [6.773, 8.836, 0.487], [0.227, 5.792, 5.51], [3.182, 7.697, 4.904], [7.957, 6.422, 0.194], [7.375, 1.488, 8.145], [3.455, 9.363, 8.96], [9.886, 3.37, 2.041], [0.657, 10.065, 8.953], [1.75, 0.427, 6.572], [3.761, 3.212, 2.854]], "Si": [[0.535, 0.64, 7.631], [8.926, 9.411, 2.885], [9.019, 4.09, 3.289], [3.311, 0.595, 6.401], [8.169, 8.017, 0.46], [0.011, 3.593, 8.318], [3.142, 8.448, 3.425], [1.378, 0.382, 2.595], [8.301, 5.171, 9.598], [2.448, 4.265, 6.946]]}}, "notes_on_the_results": {"known_limit": "Over the 6 cells of amorphous Al₃₈B₃₇Si₂₅ oxynitride with 32% N, 5 of the 91 B atoms have only two neighbours. The learned potential's fast quench often leaves such atoms, so boron's coordination here, and the properties that depend on it, needn't be a real glass's."}, "run_times": ["melt and quench on the learned potential PET-MAD-S 1.6 (with VASP's single points, to correct its pressure), 6 runs (96 to 103 atoms): 3,001 to 18,207 s each on 4 vCPUs (AMD EPYC, Intel Xeon).", "r²SCAN+rVV10 relaxation in VASP, 6 runs (96 to 103 atoms): 155 to 371 s each on 16 vCPUs (AMD EPYC, Intel Xeon).", "r²SCAN response to a field in VASP, 4 runs (96 to 103 atoms): 804 to 1,352 s each on 16 vCPUs (AMD EPYC).", "r²SCAN+rVV10 force constants in VASP, 4 runs (96 to 103 atoms): 439 to 590 s each on 16 vCPUs (AMD EPYC, Intel Xeon).", "r²SCAN+rVV10 elastic constants in VASP, 5 runs (96 to 103 atoms): 489 to 1,345 s each on 16 vCPUs (AMD EPYC, Intel Xeon).", "HSE06 levels in VASP, 4 runs (96 to 103 atoms): 72 to 119 s each on 16 vCPUs (AMD EPYC, Intel Xeon).", "r²SCAN optical spectrum in VASP, 4 runs (96 to 103 atoms): 334 to 413 s each on 16 vCPUs (AMD EPYC, Intel Xeon).", "r²SCAN+rVV10 elastic constants in VASP, with no result: 1,036 s on 16 vCPUs (AMD EPYC)."]}